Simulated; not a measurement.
{"subject": "Diffusion of Li along the Σ11 (113)[1-10] symmetric tilt boundary of Cu (fcc)", "series": ["Solutes and the host's own atoms diffusing along the Σ11 (113)[1-10] symmetric tilt boundary of Cu (fcc), in which the moving element changes", "Diffusion of Li along grain boundaries of Cu (fcc), in which the boundary changes", "Diffusion of Li along the Σ11 (113)[1-10] symmetric tilt boundary of metals, in which the host changes"], "method": "Plane-wave PAW r²SCAN in our DFT code, at a cutoff of 450 eV, with no spin–orbit coupling, zero-point energy, tunnelling or entropy. The periodic cell has 176 sites and one defect, 9.8 Å from its images. Its size is fixed, as are the atoms at its second boundary, 12.0 Å away. The perfect crystal's cell has 108 sites, and meshes that are about as dense. A learned potential proposed the defect's forms and the hops between them, some of several atoms at once, within about 4.5 Å of the boundary. An optimiser of ours then relaxed on r²SCAN's forces the forms that might be lowest, and the forms and saddles of the lowest routes, aiming at 0.03 eV/Å, on 4 k-points and with a Gaussian smearing of 0.25 eV. Those runs had no spin. It passed by those of the host's hops that the potential, corrected by the case's DFT results, put about 0.3 eV or more under their route's top. Hops in which atoms pass from site to site in a ring round the cell were left out. Each relaxed hop was traced from end to end, in steps that move no atom by more than about 1 Å, so a short one may have no points but its ends and its top. No frequencies were calculated. Each energy is a single point on 30 k-points, with a search for lower electronic states, extrapolated from a smearing of 0.15 eV. There the program solves a few k-points and interpolates to the rest, and the search's trials take a coarser mesh. The other methods are such single points on r²SCAN's deciding structures, on 30 k-points, scaled to their own volume of Cu: PBEsol (360 eV, lengths × 0.9964) and RPBE (360 eV, lengths × 1.0269). Lengths, charges and moments are r²SCAN's. A route is a chain of hops that carries Li on without end, at least partly along the named direction, and its migration barrier is its highest point over that defect's lowest form. A guest and its vacancy or extra atom travel together, within about half the cell's width, so routes on which they part are left out. Each activation energy counts from the lowest state in its own cell, so where the boundary binds the mover it can have a higher one than the crystal and still carry more. An activation energy adds the cost of forming that defect from the lowest state of Li in the same cell, with the host's atoms taken from or given to the perfect crystal.", "known_errors": "In random cases without a gap, a second search, twice as hard and on another potential, changed the easiest direction's value by 0.03 eV on average (2% of the mean value), and by over 0.1 eV in 4 of 32, and the other direction's by 0.02 eV on average (1% of the mean value), and by over 0.1 eV in 3 of 32. In tests, mostly of metals' grain boundaries, a new search in a cell of about twice the area changed the easiest direction's value by 0.15 eV on average (8% of the mean value), and by over 0.1 eV in 7 of 12, and the other direction's by 0.13 eV on average (6% of the mean value), and by over 0.1 eV in 3 of 11. One ordered boundary or interface at 0 K isn't a real one, which is more disordered and has many routes.", "lab_check": "This sort missed its lab check, of activation energies in metals. Differences between guests in one metal were off by 0.41 eV, or 148% of their measured size. Differences between metals' self-diffusion were off by 0.50 eV, or 54% of their measured size. Most guests' measurements are of the triple product, which includes segregation, and were compared with the route's top over the guest in the perfect crystal. The median of three of our higher-energy boundaries stood for a polycrystal. Each was taken in its easiest direction, though a real polycrystal needs the harder ones too.", "clean_boundary": {"method": "r²SCAN", "crystal": "fcc", "sigma": 11, "disorientation_deg": 50.48, "energy_J_m2": 0.348, "excess_volume_A": 0.14, "work_of_separation_J_m2": 3.36, "roomiest_hole_radius_A": 1.92, "roomiest_hole_radius_in_the_bulk_A": 1.79, "repeat_in_coincidence_cells": 1, "found_by": "A search of 2,376 trials on interatomic potentials, ranked by the learned PET-MAD, varied the grains' slide, the boundary's number of atoms and its repeat, at the crystal's composition. r²SCAN relaxed the lowest candidates, and this is the lowest of those that ended soundly, or the simplest that ties with it."}, "in_the_perfect_crystal": [{"defect": "Li on a site", "searched": {"PET-MAD": {"starts": 5, "forms": 1}, "r²SCAN": {"forms": 1}}, "forms": [{"form": "A", "Li": {"neighbours_A": {"Cu": [2.54, 2.54, 2.54, 2.54, 2.54, 2.54, 2.54, 2.54, 2.54, 2.54, 2.54, 2.54]}, "next_atom_beyond_those_A": 3.56, "Voronoi_volume_A3": 11.6, "from_the_nearest_Cu_site_A": 0.0, "Bader_charge_e": 0.84}, "over_the_lowest_form_eV": {"r²SCAN": 0.0}}], "lowest_form_over_the_lowest_state_of_Li_here_eV": {"r²SCAN": 0.0, "PBEsol": 0.0, "RPBE": 0.0}}, {"defect": "Li in place of Cu, with one Cu vacancy", "searched": {"PET-MAD": {"starts": 20, "forms": 9, "paths": 26}, "r²SCAN": {"forms": 9, "paths": 2, "further_tops_looked_at": 8}}, "forms": [{"form": "A", "Li": {"neighbours_A": {"Cu": [2.5, 2.5, 2.5, 2.5, 2.53, 2.53, 2.59, 2.59, 2.59, 2.59, 2.65]}, "next_atom_beyond_those_A": 3.43, "Voronoi_volume_A3": 12.8, "from_the_nearest_Cu_site_A": 0.14, "Bader_charge_e": 0.84}, "emptiest_Cu_site_before_it_was_emptied": {"neighbours_A": {"Cu": [2.53, 2.53, 2.53, 2.53, 2.53, 2.53, 2.53, 2.53, 2.53, 2.53, 2.53, 2.53]}, "next_atom_beyond_those_A": 3.58, "Voronoi_volume_A3": 11.4}, "nearest_atom_to_that_site_now_A": 2.39, "Li_to_that_A": 2.39, "over_the_lowest_form_eV": {"r²SCAN": 0.0}}, {"form": "B", "Li": {"neighbours_A": {"Cu": [2.53, 2.53, 2.53, 2.53, 2.54, 2.54, 2.54, 2.54, 2.54, 2.54, 2.55, 2.56]}, "next_atom_beyond_those_A": 3.55, "Voronoi_volume_A3": 11.6, "from_the_nearest_Cu_site_A": 0.02, "Bader_charge_e": 0.84}, "emptiest_Cu_site_before_it_was_emptied": {"neighbours_A": {"Cu": [2.53, 2.53, 2.53, 2.53, 2.53, 2.53, 2.53, 2.53, 2.53, 2.53, 2.53, 2.53]}, "next_atom_beyond_those_A": 3.58, "Voronoi_volume_A3": 11.4}, "nearest_atom_to_that_site_now_A": 2.48, "Li_to_that_A": 5.04, "over_the_lowest_form_eV": {"r²SCAN": 0.02}}, {"form": "C", "Li": {"neighbours_A": {"Cu": [2.54, 2.54, 2.54, 2.54, 2.54, 2.54, 2.54, 2.54, 2.54, 2.54, 2.54, 2.54]}, "next_atom_beyond_those_A": 3.56, "Voronoi_volume_A3": 11.6, "from_the_nearest_Cu_site_A": 0.01, "Bader_charge_e": 0.84}, "emptiest_Cu_site_before_it_was_emptied": {"neighbours_A": {"Cu": [2.53, 2.53, 2.53, 2.53, 2.53, 2.53, 2.53, 2.53, 2.53, 2.53, 2.53, 2.53]}, "next_atom_beyond_those_A": 3.58, "Voronoi_volume_A3": 11.4}, "nearest_atom_to_that_site_now_A": 2.5, "Li_to_that_A": 6.19, "over_the_lowest_form_eV": {"r²SCAN": 0.04}}, {"form": "D", "Li": {"neighbours_A": {"Cu": [2.53, 2.53, 2.54, 2.54, 2.54, 2.54, 2.54, 2.54, 2.54, 2.55, 2.55, 2.55]}, "next_atom_beyond_those_A": 3.55, "Voronoi_volume_A3": 11.6, "from_the_nearest_Cu_site_A": 0.01, "Bader_charge_e": 0.84}, "emptiest_Cu_site_before_it_was_emptied": {"neighbours_A": {"Cu": [2.53, 2.53, 2.53, 2.53, 2.53, 2.53, 2.53, 2.53, 2.53, 2.53, 2.53, 2.53]}, "next_atom_beyond_those_A": 3.58, "Voronoi_volume_A3": 11.4}, "nearest_atom_to_that_site_now_A": 2.49, "Li_to_that_A": 4.37, "over_the_lowest_form_eV": {"r²SCAN": 0.04}}], "lowest_form_over_the_lowest_state_of_Li_here_eV": {"r²SCAN": 1.12, "PBEsol": 1.21, "RPBE": 0.97}, "main_hops": [{"hop": 1, "between_forms": ["A", "A"], "atoms_that_move_A": [["Li", 2.26]], "Li_at_the_top": {"neighbours_A": {"Cu": [2.33, 2.33, 2.33, 2.33, 2.76, 2.76, 2.77, 2.77]}, "next_atom_beyond_those_A": 3.29, "Voronoi_volume_A3": 14.5, "Bader_charge_e": 0.85}, "top_over_its_two_ends_eV": {"r²SCAN": [0.29, 0.29]}, "top_over_the_lowest_form_eV": {"r²SCAN": 0.29}}, {"hop": 2, "between_forms": ["A", "D"], "atoms_that_move_A": [["Cu", 2.46]], "Cu_at_the_top": {"neighbours_A": {"Cu": [2.33, 2.33, 2.33, 2.34, 2.7, 2.73, 2.73, 2.74]}, "next_atom_beyond_those_A": 3.2, "Voronoi_volume_A3": 14.3, "Bader_charge_e": 0.06}, "top_over_its_two_ends_eV": {"r²SCAN": [0.77, 0.73]}, "top_over_the_lowest_form_eV": {"r²SCAN": 0.77}}], "lowest_route_in_any_direction": {"hops_in_a_repeat": 7, "repeat_A": 2.53, "highest_hop": 2, "migration_barrier_eV": {"r²SCAN": 0.77, "PBEsol": 0.78, "RPBE": 0.66}}}, {"defect": "Li as an interstitial, or on a site beside an interstitial Cu atom", "not_calculated": "The learned potential put this defect's forms, and any routes that it found, over 1 eV above another's."}], "at_the_boundary": [{"defect": "Li on a site", "searched": {"PET-MAD": {"starts": 21, "forms": 5}, "r²SCAN": {"forms": 5}}, "forms": [{"form": "A", "Li": {"height_A": 1.16, "neighbours_A": {"Cu": [2.38, 2.52, 2.53, 2.53, 2.54, 2.54, 2.55, 2.55, 2.58, 2.61, 2.61]}, "next_atom_beyond_those_A": 3.43, "Voronoi_volume_A3": 12.1, "from_the_nearest_Cu_site_A": 0.04, "Bader_charge_e": 0.84}, "over_the_lowest_form_eV": {"r²SCAN": 0.0}}, {"form": "B", "Li": {"height_A": 0.0, "neighbours_A": {"Cu": [2.54, 2.55, 2.57, 2.57, 2.58, 2.58, 2.58, 2.58, 2.63, 2.63, 2.63, 2.63]}, "next_atom_beyond_those_A": 3.56, "Voronoi_volume_A3": 12.5, "from_the_nearest_Cu_site_A": 0.05, "Bader_charge_e": 0.84}, "over_the_lowest_form_eV": {"r²SCAN": 0.02}}, {"form": "C", "Li": {"height_A": 4.37, "neighbours_A": {"Cu": [2.52, 2.53, 2.53, 2.53, 2.54, 2.54, 2.54, 2.55, 2.55, 2.55, 2.55, 2.56]}, "next_atom_beyond_those_A": 3.51, "Voronoi_volume_A3": 11.6, "from_the_nearest_Cu_site_A": 0.01, "Bader_charge_e": 0.84}, "over_the_lowest_form_eV": {"r²SCAN": 0.06}}], "lowest_form_over_the_lowest_state_of_Li_here_eV": {"r²SCAN": 0.0, "PBEsol": 0.0, "RPBE": 0.0}}, {"defect": "Li in place of Cu, with one Cu vacancy", "searched": {"PET-MAD": {"starts": 142, "forms": 118, "paths": 278}, "r²SCAN": {"forms": 15, "paths": 13, "further_tops_looked_at": 10}}, "forms": [{"form": "A", "Li": {"height_A": 0.19, "neighbours_A": {"Cu": [2.4, 2.53, 2.53, 2.72, 2.73, 2.86, 2.87, 2.93, 2.93, 3.04]}, "next_atom_beyond_those_A": 3.19, "Voronoi_volume_A3": 15.7, "from_the_nearest_Cu_site_A": 1.01, "Bader_charge_e": 0.87}, "emptiest_Cu_site_before_it_was_emptied": {"height_A": 1.19, "neighbours_A": {"Cu": [2.39, 2.49, 2.51, 2.51, 2.51, 2.51, 2.53, 2.53, 2.57, 2.59, 2.59]}, "next_atom_beyond_those_A": 3.48, "Voronoi_volume_A3": 11.8}, "nearest_atom_to_that_site_now_A": 1.39, "Li_to_that_A": 1.39, "over_the_lowest_form_eV": {"r²SCAN": 0.0}}, {"form": "B", "Li": {"height_A": 1.14, "neighbours_A": {"Cu": [2.36, 2.46, 2.46, 2.53, 2.54, 2.58, 2.66, 2.66, 2.72, 2.78]}, "next_atom_beyond_those_A": 3.11, "Voronoi_volume_A3": 13.6, "from_the_nearest_Cu_site_A": 0.3, "Bader_charge_e": 0.85}, "emptiest_Cu_site_before_it_was_emptied": {"height_A": 1.19, "neighbours_A": {"Cu": [2.39, 2.49, 2.51, 2.51, 2.51, 2.51, 2.53, 2.53, 2.57, 2.59, 2.59]}, "next_atom_beyond_those_A": 3.48, "Voronoi_volume_A3": 11.8}, "nearest_atom_to_that_site_now_A": 2.21, "Li_to_that_A": 2.23, "over_the_lowest_form_eV": {"r²SCAN": 0.28}}, {"form": "C", "Li": {"height_A": 2.13, "neighbours_A": {"Cu": [2.49, 2.49, 2.52, 2.54, 2.55, 2.56, 2.57, 2.6, 2.61, 2.61, 2.68]}, "next_atom_beyond_those_A": 3.44, "Voronoi_volume_A3": 13.0, "from_the_nearest_Cu_site_A": 0.15, "Bader_charge_e": 0.84}, "emptiest_Cu_site_before_it_was_emptied": {"height_A": 1.19, "neighbours_A": {"Cu": [2.39, 2.49, 2.51, 2.51, 2.51, 2.51, 2.53, 2.53, 2.57, 2.59, 2.59]}, "next_atom_beyond_those_A": 3.48, "Voronoi_volume_A3": 11.8}, "nearest_atom_to_that_site_now_A": 2.19, "Li_to_that_A": 2.36, "over_the_lowest_form_eV": {"r²SCAN": 0.41}}, {"form": "D", "Li": {"height_A": 1.16, "neighbours_A": {"Cu": [2.36, 2.51, 2.51, 2.51, 2.52, 2.53, 2.53, 2.58, 2.58, 2.58, 2.64]}, "next_atom_beyond_those_A": 3.37, "Voronoi_volume_A3": 12.0, "from_the_nearest_Cu_site_A": 0.04, "Bader_charge_e": 0.84}, "emptiest_Cu_site_before_it_was_emptied": {"height_A": 1.19, "neighbours_A": {"Cu": [2.39, 2.49, 2.51, 2.51, 2.51, 2.51, 2.53, 2.53, 2.57, 2.59, 2.59]}, "next_atom_beyond_those_A": 3.48, "Voronoi_volume_A3": 11.8}, "nearest_atom_to_that_site_now_A": 2.19, "Li_to_that_A": 3.48, "over_the_lowest_form_eV": {"r²SCAN": 0.45}}, {"form": "E", "Li": {"height_A": 2.19, "neighbours_A": {"Cu": [2.5, 2.52, 2.54, 2.55, 2.55, 2.55, 2.56, 2.56, 2.56, 2.56, 2.57, 2.58]}, "next_atom_beyond_those_A": 3.51, "Voronoi_volume_A3": 11.7, "from_the_nearest_Cu_site_A": 0.04, "Bader_charge_e": 0.84}, "emptiest_Cu_site_before_it_was_emptied": {"height_A": 1.19, "neighbours_A": {"Cu": [2.39, 2.49, 2.51, 2.51, 2.51, 2.51, 2.53, 2.53, 2.57, 2.59, 2.59]}, "next_atom_beyond_those_A": 3.48, "Voronoi_volume_A3": 11.8}, "nearest_atom_to_that_site_now_A": 2.2, "Li_to_that_A": 4.33, "over_the_lowest_form_eV": {"r²SCAN": 0.47}}, {"form": "F", "Li": {"height_A": 1.23, "neighbours_A": {"Cu": [2.42, 2.47, 2.48, 2.49, 2.53, 2.57, 2.62, 2.65, 2.67, 2.82]}, "next_atom_beyond_those_A": 3.33, "Voronoi_volume_A3": 13.7, "from_the_nearest_Cu_site_A": 0.23, "Bader_charge_e": 0.85}, "emptiest_Cu_site_before_it_was_emptied": {"height_A": 2.2, "neighbours_A": {"Cu": [2.49, 2.51, 2.51, 2.53, 2.53, 2.54, 2.54, 2.54, 2.54, 2.55, 2.57, 2.57]}, "next_atom_beyond_those_A": 3.55, "Voronoi_volume_A3": 11.5}, "nearest_atom_to_that_site_now_A": 2.29, "Li_to_that_A": 2.29, "over_the_lowest_form_eV": {"r²SCAN": 0.5}}, {"form": "G", "Li": {"height_A": 2.2, "neighbours_A": {"Cu": [2.48, 2.49, 2.51, 2.51, 2.55, 2.57, 2.59, 2.61, 2.61, 2.63, 2.66]}, "next_atom_beyond_those_A": 3.34, "Voronoi_volume_A3": 13.0, "from_the_nearest_Cu_site_A": 0.16, "Bader_charge_e": 0.84}, "emptiest_Cu_site_before_it_was_emptied": {"height_A": 2.2, "neighbours_A": {"Cu": [2.49, 2.51, 2.51, 2.53, 2.53, 2.54, 2.54, 2.54, 2.54, 2.55, 2.57, 2.57]}, "next_atom_beyond_those_A": 3.55, "Voronoi_volume_A3": 11.5}, "nearest_atom_to_that_site_now_A": 2.36, "Li_to_that_A": 2.36, "over_the_lowest_form_eV": {"r²SCAN": 0.61}}], "lowest_form_over_the_lowest_state_of_Li_here_eV": {"r²SCAN": 0.62, "PBEsol": 0.71, "RPBE": 0.53}, "main_hops": [{"hop": 1, "between_forms": ["B", "B"], "atoms_that_move_A": [["Li", 1.94]], "Li_at_the_top": {"height_A": 1.05, "neighbours_A": {"Cu": [2.35, 2.38, 2.39, 2.51, 2.52, 2.77, 2.78, 2.79, 2.8]}, "next_atom_beyond_those_A": 3.32, "Voronoi_volume_A3": 14.5, "Bader_charge_e": 0.85}, "top_over_its_two_ends_eV": {"r²SCAN": [0.07, 0.07]}, "top_over_the_lowest_form_eV": {"r²SCAN": 0.35}}, {"hop": 2, "between_forms": ["A", "D"], "atoms_that_move_A": [["Cu", 2.43], ["Li", 0.98]], "Li_at_the_top": {"height_A": 1.07, "neighbours_A": {"Cu": [2.38, 2.49, 2.51, 2.52, 2.54, 2.57, 2.58, 2.59, 2.61, 2.62, 2.7]}, "next_atom_beyond_those_A": 3.19, "Voronoi_volume_A3": 12.3, "Bader_charge_e": 0.84}, "top_over_its_two_ends_eV": {"r²SCAN": [0.64, 0.19]}, "top_over_the_lowest_form_eV": {"r²SCAN": 0.64}}, {"hop": 3, "between_forms": ["C", "F"], "atoms_that_move_A": [["Li", 2.14]], "Li_at_the_top": {"height_A": 1.6, "neighbours_A": {"Cu": [2.37, 2.37, 2.37, 2.37]}, "next_atom_beyond_those_A": 2.71, "Voronoi_volume_A3": 14.9, "Bader_charge_e": 0.85}, "top_over_its_two_ends_eV": {"r²SCAN": [0.24, 0.15]}, "top_over_the_lowest_form_eV": {"r²SCAN": 0.65}}, {"hop": 4, "between_forms": ["D", "B"], "atoms_that_move_A": [["Cu", 2.01]], "Cu_at_the_top": {"height_A": 0.11, "neighbours_A": {"Cu": [2.37, 2.45, 2.5, 2.62, 2.75, 2.8, 2.94], "Li": [2.75]}, "next_atom_beyond_those_A": 3.04, "Voronoi_volume_A3": 15.2, "Bader_charge_e": 0.07}, "top_over_its_two_ends_eV": {"r²SCAN": [0.23, 0.4]}, "top_over_the_lowest_form_eV": {"r²SCAN": 0.68}}, {"hop": 5, "between_forms": ["one that isn't listed", "one that isn't listed"], "atoms_that_move_A": [["Cu", 2.43]], "Cu_at_the_top": {"height_A": 1.61, "neighbours_A": {"Cu": [2.35, 2.36, 2.36, 2.36]}, "next_atom_beyond_those_A": 2.64, "Voronoi_volume_A3": 14.5, "Bader_charge_e": 0.04}, "top_over_the_lowest_form_eV": {"r²SCAN": 1.04}}, {"hop": 6, "between_forms": ["one that isn't listed", "G"], "atoms_that_move_A": [["Cu", 2.31]], "Cu_at_the_top": {"height_A": 1.64, "neighbours_A": {"Cu": [2.36, 2.36, 2.37, 2.38, 2.68, 2.68, 2.71, 2.81], "Li": [2.72]}, "next_atom_beyond_those_A": 3.21, "Voronoi_volume_A3": 14.1, "Bader_charge_e": -0.0}, "top_over_the_lowest_form_eV": {"r²SCAN": 1.05}}, {"hop": 7, "between_forms": ["one that isn't listed", "one that isn't listed"], "atoms_that_move_A": [["Cu", 2.4]], "Cu_at_the_top": {"height_A": 1.63, "neighbours_A": {"Cu": [2.34, 2.35, 2.35, 2.36, 2.64, 2.77, 2.79, 2.81]}, "next_atom_beyond_those_A": 3.21, "Voronoi_volume_A3": 14.4, "Bader_charge_e": 0.07}, "top_over_the_lowest_form_eV": {"r²SCAN": 1.11}}, {"hop": 8, "between_forms": ["E", "G"], "atoms_that_move_A": [["Cu", 2.41]], "Cu_at_the_top": {"height_A": 1.59, "neighbours_A": {"Cu": [2.35, 2.36, 2.36, 2.36]}, "next_atom_beyond_those_A": 2.63, "Voronoi_volume_A3": 14.5, "Bader_charge_e": 0.04}, "top_over_its_two_ends_eV": {"r²SCAN": [0.65, 0.51]}, "top_over_the_lowest_form_eV": {"r²SCAN": 1.12}}], "lowest_route_along_[1-10]": {"hops_in_a_repeat": 5, "repeat_A": {"[1-10]": 2.53, "[33-2]": 0.0}, "highest_hop": 4, "migration_barrier_eV": {"r²SCAN": 0.68, "PBEsol": 0.65, "RPBE": 0.56}}, "lowest_route_along_[33-2]": {"hops_in_a_repeat": 16, "repeat_A": {"[1-10]": 1.26, "[33-2]": 4.19}, "highest_hop": 8, "migration_barrier_eV": {"r²SCAN": 1.12, "PBEsol": 1.12, "RPBE": 0.95}}}, {"defect": "Li as an interstitial, or on a site beside an interstitial Cu atom", "searched": {"PET-MAD": {"starts": 121, "forms": 14, "paths": 150}, "r²SCAN": {"forms": 2, "paths": 3, "further_tops_looked_at": 1}}, "forms": [{"form": "A", "Li": {"height_A": 0.0, "neighbours_A": {"Cu": [2.14, 2.15, 2.15, 2.15, 2.15, 2.15, 2.42, 2.42, 2.71]}, "next_atom_beyond_those_A": 3.52, "Voronoi_volume_A3": 8.8, "from_the_nearest_Cu_site_A": 1.89, "Bader_charge_e": 0.8}, "over_the_lowest_form_eV": {"r²SCAN": 0.0}}, {"form": "B", "Li": {"height_A": 0.0, "neighbours_A": {"Cu": [2.13, 2.36, 2.37, 2.4, 2.56, 2.56, 2.57, 2.57, 2.73, 2.74]}, "next_atom_beyond_those_A": 2.88, "Voronoi_volume_A3": 11.6, "from_the_nearest_Cu_site_A": 0.36, "Bader_charge_e": 0.83}, "Cu_atom_farthest_off_a_site": {"height_A": 0.0, "neighbours_A": {"Li": [2.13], "Cu": [2.22, 2.23, 2.23, 2.25, 2.26, 2.42, 2.42, 2.81]}, "next_atom_beyond_those_A": 3.49, "Voronoi_volume_A3": 9.5, "from_the_nearest_Cu_site_A": 1.77}, "Li_to_that_A": 2.13, "host_atoms_well_off_their_sites": 1, "over_the_lowest_form_eV": {"r²SCAN": 0.32}}], "lowest_form_over_the_lowest_state_of_Li_here_eV": {"r²SCAN": 1.6, "PBEsol": 1.6, "RPBE": 1.48}, "main_hops": [{"hop": 1, "between_forms": ["A", "A"], "atoms_that_move_A": [["Li", 2.53]], "Li_at_the_top": {"height_A": 0.01, "neighbours_A": {"Cu": [1.96, 2.05, 2.05]}, "next_atom_beyond_those_A": 2.63, "Voronoi_volume_A3": 10.7, "Bader_charge_e": 0.81}, "top_over_its_two_ends_eV": {"r²SCAN": [0.65, 0.65]}, "top_over_the_lowest_form_eV": {"r²SCAN": 0.65}}, {"hop": 2, "between_forms": ["A", "B"], "atoms_that_move_A": [["Li", 2.02], ["Cu", 1.88]], "Li_at_the_top": {"height_A": 0.0, "neighbours_A": {"Cu": [1.99, 2.0]}, "next_atom_beyond_those_A": 2.35, "Voronoi_volume_A3": 10.3, "Bader_charge_e": 0.81}, "top_over_its_two_ends_eV": {"r²SCAN": [0.92, 0.6]}, "top_over_the_lowest_form_eV": {"r²SCAN": 0.92}}], "lowest_route_along_[1-10]": {"hops_in_a_repeat": 1, "repeat_A": {"[1-10]": 2.53, "[33-2]": 0.0}, "highest_hop": 1, "migration_barrier_eV": {"r²SCAN": 0.65, "PBEsol": 0.7, "RPBE": 0.57}}, "lowest_route_along_[33-2]": {"hops_in_a_repeat": 2, "repeat_A": {"[1-10]": 1.26, "[33-2]": 4.19}, "highest_hop": 2, "migration_barrier_eV": {"r²SCAN": 0.92, "PBEsol": 0.98, "RPBE": 0.78}}}], "result": {"in the perfect crystal": {"carried_in_r²SCAN_by": "Li in place of Cu, with one Cu vacancy", "activation_energy_eV": {"r²SCAN": 1.89, "PBEsol": 2.0, "RPBE": 1.63}}, "along [1-10]": {"carried_in_r²SCAN_by": "Li in place of Cu, with one Cu vacancy", "activation_energy_eV": {"r²SCAN": 1.3, "PBEsol": 1.37, "RPBE": 1.09}}, "along [33-2]": {"carried_in_r²SCAN_by": "Li in place of Cu, with one Cu vacancy", "activation_energy_eV": {"r²SCAN": 1.74, "PBEsol": 1.83, "RPBE": 1.48}}, "segregation_energy_eV_negative_if_bound": {"r²SCAN": -0.07, "PBEsol": -0.07, "RPBE": -0.06}, "easiest_top_over_the_lowest_state_in_the_perfect_crystal_eV": {"r²SCAN": 1.23, "PBEsol": 1.3, "RPBE": 1.04}, "easiest_direction_less_the_perfect_crystal_eV": {"r²SCAN": -0.59, "PBEsol": -0.63, "RPBE": -0.53}, "agreement": "The methods agree on the sign. In r²SCAN, PBEsol and RPBE the activation energy is lower along the boundary. They span 0.10 eV, or 16% of the largest.", "with_the_segregation_energy_counted": {"about": "That difference plus the segregation energy is the change in the activation energy of the flux of Li, while it's dilute and in equilibrium with the perfect crystal. A strongly bound one soon fills its sites, and then gains less.", "easiest_direction_less_the_perfect_crystal_eV": {"r²SCAN": -0.66, "PBEsol": -0.7, "RPBE": -0.59}, "agreement": "The methods agree on the sign. In r²SCAN, PBEsol and RPBE that flux has a lower activation energy along the boundary. They span 0.11 eV, or 16% of the largest."}, "second_code": "On the same structures and the relaxations' k-points, r²SCAN gives the easiest route a migration barrier of 0.67 eV in our DFT code and 0.68 eV in VASP, 1% apart.", "log10_rates": {"about": "The common logarithm of (kT/h) exp(−E/kT), per second, with that activation energy as E. The prefactor is assumed, and entropies and correlation are left out, so it may be off by a few powers of ten.", "at_100_C": {"easiest direction": {"r²SCAN": -4.7, "PBEsol": -5.6, "RPBE": -1.8, "spread": 3.8}, "perfect crystal": {"r²SCAN": -12.6, "PBEsol": -14.1, "RPBE": -9.1, "spread": 5.0}}, "at_400_C": {"easiest direction": {"r²SCAN": 3.4, "PBEsol": 2.9, "RPBE": 5.0, "spread": 2.1}, "perfect crystal": {"r²SCAN": -1.0, "PBEsol": -1.8, "RPBE": 0.9, "spread": 2.7}}}}, "structures": {"of": "Li in place of Cu, with one Cu vacancy, at the boundary, relaxed in r²SCAN", "cell_A": [[5.0567, -8.3857, 0.0], [5.0567, 8.3857, 0.0], [0.0, 0.0, 24.0057]], "boundary_at_z_A": 12.0, "symbols": "Cu Cu Cu Cu Cu Cu Cu Cu Cu Cu Cu Cu Cu Cu Cu Cu Cu Cu Cu Cu Cu Cu Cu Cu Cu Cu Cu Cu Cu Cu Cu Cu Cu Cu Cu Cu Cu Cu Cu Cu Cu Cu Cu Cu Cu Cu Cu Cu Cu Cu Cu Cu Cu Cu Cu Cu Cu Cu Cu Cu Cu Cu Cu Cu Cu Cu Cu Cu Cu Cu Cu Cu Cu Cu Cu Cu Cu Cu Cu Cu Cu Cu Cu Cu Cu Cu Cu Cu Cu Cu Cu Cu Cu Cu Cu Cu Cu Cu Cu Cu Cu Cu Cu Cu Cu Cu Cu Cu Cu Cu Cu Cu Cu Cu Cu Cu Cu Cu Cu Cu Cu Cu Cu Cu Cu Cu Cu Cu Cu Cu Cu Cu Cu Cu Cu Cu Cu Cu Cu Cu Cu Cu Cu Cu Cu Cu Cu Cu Cu Cu Cu Cu Cu Cu Cu Cu Cu Cu Cu Cu Cu Cu Cu Cu Cu Cu Cu Cu Cu Cu Cu Cu Cu Cu Li", "lowest_form_A": [[3.16, 2.12, 0.0], [1.9, 0.2, 1.2], [1.9, 0.2, 22.81], [5.69, 2.12, 0.0], [4.42, 0.2, 1.2], [4.42, 0.2, 22.81], [6.95, 6.31, 0.0], [5.69, 4.39, 1.2], [5.69, 4.39, 22.81], [6.95, -2.08, 0.0], [5.69, -4.0, 1.2], [5.69, -4.0, 22.81], [8.22, 2.12, 0.0], [6.95, 0.2, 1.2], [6.95, 0.2, 22.81], [9.48, 6.31, 0.0], [8.22, 4.39, 1.2], [8.22, 4.39, 22.81], [9.48, -2.08, 0.0], [8.22, -4.0, 1.2], [8.22, -4.0, 22.81], [10.75, 2.12, 0.0], [9.48, 0.2, 1.2], [9.48, 0.2, 22.81], [1.9, 2.47, 2.21], [0.64, 0.57, 3.33], [3.16, 2.85, 4.39], [1.9, 0.95, 5.49], [1.9, 3.24, 6.56], [0.65, 1.34, 7.65], [3.16, 3.62, 8.74], [1.92, 1.76, 9.87], [0.59, 1.96, 12.01], [1.92, 1.76, 14.14], [3.16, 3.62, 15.28], [0.66, 1.34, 16.35], [1.91, 3.24, 17.45], [1.9, 0.95, 18.52], [3.16, 2.85, 19.62], [0.64, 0.57, 20.67], [1.9, 2.47, 21.8], [4.42, 2.47, 2.21], [3.16, 0.57, 3.33], [5.69, 2.85, 4.38], [4.43, 0.95, 5.48], [4.43, 3.23, 6.55], [3.17, 1.34, 7.66], [5.7, 3.61, 8.68], [4.43, 1.71, 9.79], [4.45, 3.96, 10.81], [3.25, 1.96, 12.01], [4.43, 3.96, 13.19], [4.44, 1.71, 14.22], [5.7, 3.61, 15.32], [3.17, 1.34, 16.35], [4.43, 3.23, 17.46], [4.43, 0.95, 18.52], [5.69, 2.85, 19.62], [3.16, 0.57, 20.67], [4.42, 2.47, 21.8], [5.69, 6.66, 2.21], [4.43, 4.76, 3.33], [6.96, 7.04, 4.38], [5.69, 5.14, 5.48], [5.7, 7.42, 6.54], [4.42, 5.52, 7.65], [6.97, 7.81, 8.68], [5.7, 5.89, 9.8], [5.72, 8.15, 10.8], [4.43, 6.23, 12.0], [5.72, 8.15, 13.2], [5.7, 5.88, 14.2], [6.97, 7.8, 15.32], [4.43, 5.51, 16.36], [5.7, 7.42, 17.46], [5.7, 5.14, 18.52], [6.96, 7.04, 19.62], [4.43, 4.76, 20.68], [5.69, 6.66, 21.8], [5.69, -1.72, 2.21], [4.43, -3.62, 3.33], [6.96, -1.34, 4.38], [5.7, -3.25, 5.48], [5.7, -0.97, 6.54], [4.45, -2.87, 7.65], [6.97, -0.59, 8.69], [5.73, -2.5, 9.85], [5.68, -0.18, 10.8], [4.47, -2.15, 12.0], [5.68, -0.18, 13.21], [5.73, -2.51, 14.16], [6.97, -0.6, 15.32], [4.45, -2.87, 16.36], [5.7, -0.97, 17.47], [5.7, -3.25, 18.52], [6.96, -1.35, 19.63], [4.43, -3.63, 20.67], [5.69, -1.72, 21.8], [6.95, 2.47, 2.21], [5.69, 0.57, 3.33], [8.23, 2.85, 4.38], [6.96, 0.94, 5.48], [6.96, 3.23, 6.54], [5.7, 1.32, 7.63], [8.24, 3.61, 8.68], [6.97, 1.71, 9.8], [6.97, 3.98, 10.8], [5.73, 2.08, 12.0], [6.98, 3.98, 13.2], [6.98, 1.71, 14.21], [8.24, 3.61, 15.32], [5.7, 1.32, 16.37], [6.96, 3.23, 17.46], [6.96, 0.94, 18.53], [8.22, 2.85, 19.62], [5.69, 0.57, 20.67], [6.95, 2.47, 21.8], [8.22, 6.66, 2.21], [6.96, 4.76, 3.34], [9.49, 7.04, 4.38], [8.23, 5.14, 5.48], [8.23, 7.42, 6.54], [6.97, 5.52, 7.64], [9.5, 7.8, 8.68], [8.24, 5.89, 9.8], [8.23, 8.15, 10.8], [6.98, 6.25, 12.0], [8.23, 8.15, 13.21], [8.25, 5.89, 14.2], [9.5, 7.79, 15.33], [6.97, 5.52, 16.36], [8.23, 7.42, 17.47], [8.23, 5.14, 18.52], [9.49, 7.04, 19.63], [6.96, 4.76, 20.67], [8.22, 6.66, 21.8], [8.22, -1.72, 2.21], [6.96, -3.62, 3.33], [9.49, -1.34, 4.38], [8.22, -3.25, 5.48], [8.22, -0.96, 6.54], [6.97, -2.86, 7.66], [9.5, -0.59, 8.68], [8.22, -2.51, 9.85], [8.26, -0.18, 10.8], [6.98, -1.89, 12.01], [8.27, -0.18, 13.21], [8.22, -2.51, 14.16], [9.5, -0.59, 15.33], [6.97, -2.87, 16.35], [8.23, -0.97, 17.47], [8.22, -3.25, 18.53], [9.49, -1.35, 19.63], [6.96, -3.62, 20.68], [8.22, -1.72, 21.8], [9.48, 2.47, 2.21], [8.22, 0.57, 3.33], [10.75, 2.85, 4.39], [9.49, 0.95, 5.48], [9.5, 3.23, 6.55], [8.23, 1.32, 7.63], [10.78, 3.62, 8.73], [9.51, 1.71, 9.79], [9.5, 3.96, 10.81], [8.23, 2.08, 12.0], [9.52, 3.96, 13.19], [9.52, 1.71, 14.21], [10.78, 3.62, 15.28], [8.23, 1.32, 16.37], [9.5, 3.23, 17.46], [9.49, 0.95, 18.52], [10.75, 2.85, 19.62], [8.22, 0.57, 20.67], [9.48, 2.47, 21.8], [1.92, 4.1, 11.82]], "top_of_the_easiest_route_A": [[3.16, 2.12, 0.0], [1.9, 0.2, 1.2], [1.9, 0.2, 22.81], [5.69, 2.12, 0.0], [4.42, 0.2, 1.2], [4.42, 0.2, 22.81], [6.95, 6.31, 0.0], [5.69, 4.39, 1.2], [5.69, 4.39, 22.81], [6.95, -2.08, 0.0], [5.69, -4.0, 1.2], [5.69, -4.0, 22.81], [8.22, 2.12, 0.0], [6.95, 0.2, 1.2], [6.95, 0.2, 22.81], [9.48, 6.31, 0.0], [8.22, 4.39, 1.2], [8.22, 4.39, 22.81], [9.48, -2.08, 0.0], [8.22, -4.0, 1.2], [8.22, -4.0, 22.81], [10.75, 2.12, 0.0], [9.48, 0.2, 1.2], [9.48, 0.2, 22.81], [1.9, 2.47, 2.21], [0.64, 0.57, 3.33], [3.17, 2.85, 4.38], [1.91, 0.95, 5.48], [1.9, 3.23, 6.54], [0.64, 1.33, 7.63], [3.19, 3.62, 8.7], [1.92, 1.7, 9.79], [0.66, 2.06, 12.01], [2.03, 3.96, 13.19], [1.94, 1.7, 14.21], [3.22, 3.61, 15.3], [0.66, 1.31, 16.37], [1.92, 3.22, 17.46], [1.92, 0.94, 18.52], [3.18, 2.84, 19.62], [0.64, 0.56, 20.67], [1.9, 2.47, 21.8], [4.42, 2.47, 2.21], [3.16, 0.57, 3.33], [5.69, 2.85, 4.38], [4.43, 0.95, 5.49], [4.44, 3.24, 6.54], [3.18, 1.34, 7.66], [5.67, 3.62, 8.71], [4.43, 1.8, 9.88], [4.51, 4.08, 11.9], [3.18, 1.97, 12.02], [4.46, 1.76, 14.16], [5.71, 3.61, 15.29], [3.19, 1.32, 16.35], [4.45, 3.23, 17.46], [4.44, 0.94, 18.52], [5.7, 2.84, 19.62], [3.17, 0.56, 20.67], [4.43, 2.47, 21.8], [5.69, 6.66, 2.21], [4.43, 4.76, 3.33], [6.96, 7.04, 4.38], [5.69, 5.14, 5.48], [5.69, 7.42, 6.53], [4.43, 5.53, 7.65], [6.96, 7.78, 8.68], [5.66, 5.86, 9.85], [5.72, 8.2, 10.8], [4.44, 6.44, 12.0], [5.74, 8.19, 13.21], [5.7, 5.86, 14.16], [6.98, 7.78, 15.32], [4.45, 5.52, 16.35], [5.71, 7.41, 17.47], [5.7, 5.13, 18.52], [6.97, 7.04, 19.62], [4.43, 4.76, 20.68], [5.69, 6.66, 21.8], [5.69, -1.72, 2.21], [4.43, -3.62, 3.34], [6.95, -1.34, 4.38], [5.7, -3.24, 5.49], [5.7, -0.96, 6.55], [4.43, -2.86, 7.64], [6.97, -0.59, 8.68], [5.7, -2.48, 9.8], [5.7, -0.22, 10.8], [4.46, -2.14, 12.0], [5.71, -0.22, 13.21], [5.74, -2.51, 14.18], [6.99, -0.6, 15.32], [4.46, -2.88, 16.36], [5.71, -0.97, 17.46], [5.71, -3.25, 18.52], [6.96, -1.35, 19.63], [4.43, -3.63, 20.67], [5.69, -1.72, 21.8], [6.95, 2.47, 2.21], [5.69, 0.57, 3.33], [8.22, 2.85, 4.38], [6.95, 0.95, 5.49], [6.96, 3.23, 6.55], [5.69, 1.34, 7.66], [8.21, 3.61, 8.68], [6.96, 1.71, 9.79], [6.9, 3.96, 10.82], [5.76, 1.98, 12.01], [6.94, 3.96, 13.18], [6.98, 1.7, 14.22], [8.24, 3.6, 15.31], [5.71, 1.33, 16.35], [6.98, 3.22, 17.46], [6.97, 0.94, 18.52], [8.23, 2.84, 19.62], [5.7, 0.56, 20.67], [6.96, 2.47, 21.8], [8.22, 6.66, 2.21], [6.96, 4.76, 3.33], [9.48, 7.04, 4.38], [8.22, 5.14, 5.49], [8.22, 7.42, 6.54], [6.95, 5.52, 7.65], [9.49, 7.82, 8.69], [8.21, 5.89, 9.81], [8.24, 8.16, 10.8], [6.97, 6.24, 12.0], [8.26, 8.14, 13.2], [8.24, 5.87, 14.19], [9.51, 7.79, 15.32], [6.97, 5.51, 16.35], [8.24, 7.41, 17.46], [8.23, 5.13, 18.52], [9.49, 7.04, 19.62], [6.96, 4.76, 20.67], [8.22, 6.66, 21.8], [8.22, -1.72, 2.21], [6.95, -3.62, 3.33], [9.48, -1.34, 4.38], [8.22, -3.24, 5.48], [8.22, -0.96, 6.54], [6.97, -2.87, 7.66], [9.5, -0.58, 8.69], [8.26, -2.49, 9.84], [8.22, -0.17, 10.8], [6.99, -2.1, 12.01], [8.24, -0.18, 13.21], [8.28, -2.52, 14.15], [9.51, -0.61, 15.31], [6.99, -2.88, 16.35], [8.24, -0.97, 17.47], [8.24, -3.25, 18.52], [9.49, -1.35, 19.63], [6.96, -3.63, 20.67], [8.22, -1.72, 21.8], [9.48, 2.47, 2.21], [8.22, 0.57, 3.33], [10.75, 2.85, 4.38], [9.49, 0.95, 5.48], [9.48, 3.23, 6.54], [8.23, 1.32, 7.64], [10.76, 3.61, 8.69], [9.51, 1.72, 9.8], [9.46, 3.99, 10.8], [8.26, 2.08, 12.01], [9.56, 3.97, 13.18], [9.52, 1.71, 14.21], [10.79, 3.6, 15.31], [8.24, 1.31, 16.37], [9.5, 3.22, 17.46], [9.5, 0.94, 18.53], [10.76, 2.84, 19.62], [8.22, 0.56, 20.67], [9.49, 2.47, 21.8], [1.97, 3.98, 10.84]]}, "run_times": ["search for forms and paths on the learned potential PET-MAD, 18 runs (107 to 177 atoms): 2 to 1,121 s each on 8 vCPUs (AMD EPYC, Intel Xeon).", "search for forms and paths on the learned potential PET-MAD, 2 runs (175 to 177 atoms): 1,586 to 3,358 s each on 16 vCPUs (AMD EPYC).", "force constants on the learned potential PET-MAD, from which DFT's optimiser starts, 19 runs (175 to 177 atoms): 49 to 337 s each on 8 vCPUs (AMD EPYC, Intel Xeon).", "r²SCAN relaxations of forms, paths and saddles in our DFT code, 20 runs (175 to 177 atoms): 11 to 78 s each on one H100.", "r²SCAN single point, with a search for lower electronic states, in our DFT code, 29 runs (107 to 177 atoms): 32 to 72 s each on one H100.", "PBEsol stresses of the perfect crystal, for its lattice, in our DFT code (1 atoms): 4 s on 16 vCPUs (AMD EPYC).", "PBEsol single point, with a search for lower electronic states, in our DFT code, 10 runs (175 to 177 atoms): 26 to 42 s each on one H100.", "RPBE stresses of the perfect crystal, for its lattice, in our DFT code (1 atoms): 5 s on 16 vCPUs (AMD EPYC).", "RPBE single point, with a search for lower electronic states, in our DFT code, 10 runs (175 to 177 atoms): 26 to 30 s each on one H100.", "r²SCAN single point, with a search for lower electronic states, in our DFT code, 2 runs (108 to 176 atoms): 371 to 789 s each on 16 vCPUs (AMD EPYC).", "PBEsol single point, with a search for lower electronic states, in our DFT code (176 atoms): 521 s on 16 vCPUs (AMD EPYC).", "RPBE single point, with a search for lower electronic states, in our DFT code (176 atoms): 469 s on 16 vCPUs (AMD EPYC).", "r²SCAN relaxations of forms, paths and saddles in our DFT code, 10 runs (107 to 108 atoms): 175 to 416 s each on 8 vCPUs (AMD EPYC 9755).", "PBEsol single point, with a search for lower electronic states, in our DFT code, 5 runs (107 to 108 atoms): 311 to 696 s each on 8 vCPUs (AMD EPYC, AMD EPYC 9755).", "RPBE single point, with a search for lower electronic states, in our DFT code, 5 runs (107 to 108 atoms): 339 to 701 s each on 8 vCPUs (AMD EPYC, AMD EPYC 9755)."]}